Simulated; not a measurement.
{"step": "CuCl* + B* → Cu* + BCl*", "face": "Cu(111)", "about": "Part of a network of reactions for the thermal atomic layer deposition of Cu on itself. The slab was cut from the crystal at rev-vdW-DF2's lattice (a = 3.608 Å), and is 6.2 Å thick, with its lowest 50% of atoms held. In rev-vdW-DF2's tests of this slab with Cl, CO and an adatom, a finer k-mesh than the energies' moved an energy of adsorption by up to 0.02 eV (1.4%), a wider cell (where the site was the same) by 0.03 eV (2.2%), and more held layers by 0.04 eV (3.0%), where the percentages are of those energies' mean size.", "method": "Plane-wave PAW DFT in our DFT code. rev-vdW-DF2 made the structures and vibrations, from starts that learned potentials proposed, and r²SCAN+rVV10, optB88-vdW and RPBE are single points on those structures. optB88-vdW is close kin to rev-vdW-DF2, so their agreement shows little, and RPBE has no dispersion, so it binds large fragments too weakly. A star marks what is adsorbed. Each fragment is alone in its cell on a clean face, where a film that grows is crowded and rough. Energies are electronic, with no zero-point energy unless they say so. The slab is Cu64, with its lowest 32 atoms held, in a cell of 0.90 nm² by 22.5 Å, with a dipole correction. Its k-mesh is 2×2 shifted for structures and 4×4 shifted for energies, which are extrapolated from a Gaussian smearing of 0.2 eV. Each energy had a search for lower electronic states. rev-vdW-DF2's also tested for a magnet, and the other methods have spin only where it found one. Wavenumbers are with the slab held still, so by the reduced mass the stretch of a bond to one of its atoms is too low, by up to about half where that atom is much the lighter. Reactants and products are each at their lowest found, and apart, from runs that aren't among those timed here. For a metal complex that any cycle doses, a whole silane, H2, O2, O3 and N2O, that is only among the forms in which it lands from the gas. Atoms count as bonded within 1.22 times the sum of their covalent radii plus 0.1 Å, and hollows of different stacking aren't told apart.", "search": "The learned potential PET-MAD began 18 scans and 40 guesses with the bonds half made, and refined the lowest. Another learned potential climbed from 32 copies of the lowest tops. DFT tried 3 of the lowest paths, and a lower one may exist. Moves between sites and conformers are taken to be faster than the step. One calculator jumped between all these structures, which is the likely cause of any warning on its trajectory's energy.", "known_errors": ["Against 15 barriers of small molecules on Ru, Rh, Ir and NiAl, derived from measurements (three are those of functionals that match molecular beams, one of them RPBE), the mean absolute error was 0.41 eV (46% of the mean size) in rev-vdW-DF2, 0.50 (55%) in r²SCAN+rVV10, 0.35 (39%) in optB88-vdW and 0.16 (18%) in RPBE. On average rev-vdW-DF2 put the 7 from the gas 0.56 eV (77%) too low, the 5 splittings on the surface 0.29 eV (31%) too low and the 3 recombinations 0.28 eV (22%) too high. In rev-vdW-DF2, 29 differences between them of over 0.2 eV (0.87 on average) were 58% off, and 86% had the right sign. So rev-vdW-DF2 missed our pass mark (0.2 eV and 25%, with differences under 50% off and 85% right in sign). RPBE met it. Trends between faces are barely tested. No measured case had a halogen, a precursor or a large ligand, or was on Mo or a silicide.", "In all 26 whole reactions that were checked against tabulated enthalpies (of metal halides, carbonyls and RuO₄), all four methods put the way from the gaseous precursor to the film too far uphill, by a mean 1.6 to 1.9 eV a molecule (47% to 57% of the mean size). Their spread doesn't show this error, and how it's shared among the steps is unknown.", "A random 162 steps were searched again on PET-MAD alone, about three times as hard and from another seed. In rev-vdW-DF2 its top was over 0.1 eV lower (about 14% of a typical barrier) in 24, and that much higher in 11. Only 10 of the lower ones were converged saddles that lead to the products, and those were at most 0.5 eV lower.", "As a test of the program alone, VASP made r²SCAN+rVV10 single points on the same structures for 1099 steps of smaller fragments without spin. Its barriers differed from our DFT code's by a mean 0.004 eV (0.6% of their mean size), and by at most 0.03."], "outcome": "The top is a saddle that was converged on DFT's forces, with a negative curvature along its mode. DFT relaxations from its two sides gave the structures before and after it. Those could stop at 0.05 eV/Å, so either may be a shelf and no true minimum. It's the highest point of a path of several stages, not all of which DFT followed.", "top_above_the_reactants_eV": {"rev-vdW-DF2": -0.23, "r²SCAN+rVV10": -0.11, "optB88-vdW": -0.21, "RPBE": -0.5, "range": "0.39 eV, 149% of their mean size (0.12 eV without RPBE)"}, "reaction_energy_eV": {"rev-vdW-DF2": -0.99, "r²SCAN+rVV10": -0.73, "optB88-vdW": -1.0, "RPBE": -1.23, "range": "0.50 eV, 51% of their mean size (0.27 eV without RPBE)", "signs": "agree"}, "rates": {"about": "By transition-state theory, at kT/h over the highest in free energy of the top and the two sides, with no tunnelling, diffusion or count of equivalent paths. Where two fragments meet, a constant is per site, and is to be multiplied by both coverages. The adsorbate's atoms vibrate harmonically on a rigid slab, with imaginary modes and those under 50 cm⁻¹ raised to that, which understates the entropy of what is loosely bound.", "°C": [200, 300, 400], "forward": "In every method its free energy only falls, so it's at the theory's ceiling of kT/h, about 1e13 per s.", "backward": {"rev-vdW-DF2_zero_point_change_to_the_top_eV": -0.01, "rev-vdW-DF2_prefactor_over_the_top_at_300_°C_per_s": "2.5e+12", "log10_rate_constant_per_s": {"rev-vdW-DF2": [2.4, 4.3, 5.6], "r²SCAN+rVV10": [5.1, 6.5, 7.6], "optB88-vdW": [2.2, 4.2, 5.5], "RPBE": [-0.2, 2.2, 3.8], "range": [5.3, 4.3, 3.8], "range_without_RPBE": [2.9, 2.3, 2.1]}}}, "in_rev-vdW-DF2": {"apart": {"CuCl*": "Cu to 3 Cu; Cl to 1 Cu", "B*": "B to 4 Cu", "Cu*": "Cu to 3 Cu", "BCl*": "B to 3 Cu"}, "along_the_path": {"before": {"eV_against_the_top_on_the_structures_mesh": -0.6, "parting_Cu1–Cl2_Å": 2.21, "forming_Cl2–B3_Å": 4.12, "bonded": "Cu to 3 Cu; Cl to 1 Cu; B to 3 Cu"}, "top": {"eV_against_the_top_on_the_structures_mesh": 0.0, "parting_Cu1–Cl2_Å": 2.12, "forming_Cl2–B3_Å": 2.81, "bonded": "Cu to 2 Cu; B to 3 Cu"}, "after": {"eV_against_the_top_on_the_structures_mesh": -0.86, "parting_Cu1–Cl2_Å": 2.85, "forming_Cl2–B3_Å": 1.77, "bonded": "Cu to 3 Cu; B to 3 Cu"}}, "at_the_top": {"bonds_to_the_slab_Å": {"Cu1–Cu(s)": [2.41, 2.46], "B3–Cu(s)": [1.96, 1.98, 2.01]}, "own_bonds_Å": {"Cu1–Cl2": 2.12, "Cu1–B3": 1.96}, "bader_charge_e": -0.15, "bader_charges_e": {"Cu1": 0.3, "Cl2": -0.47, "B3": 0.02}, "work_function_eV": {"clean": 5.02, "with_it": 5.88}, "d_band_centre_of_the_bonded_atoms_when_clean_eV": -2.44, "largest_move_of_a_slab_atom_Å": 0.14, "wavenumbers_cm-1": "79i 31 45 87 154 332 364 431 587", "structure_Å": "Cu1 0.00 0.00 2.00; Cl2 0.88 0.09 3.93; B3 1.79 0.33 1.28; Cu(s) 0.56 1.06 -0.09; Cu(s) -0.68 -1.26 0.00; Cu(s) 1.89 -1.26 0.07; Cu(s) 3.21 0.99 0.09"}}, "notes": ["In rev-vdW-DF2, r²SCAN+rVV10, optB88-vdW, RPBE the top lies below the reactants or the products, so the barrier is only the rise to the higher of those."], "notes_on_the_results": {"doubts": ["The minimum just before the top, with the reactants side by side, lies 0.84 eV below them apart, so the barrier from there is that much higher."]}, "run_times": ["a search for a fragment's poses with the learned potential PET-MAD (66 atoms): 199 s on 16 vCPUs (AMD EPYC).", "a search for a step's saddles with the learned potential PET-MAD (67 atoms): 741 s on 16 vCPUs (Intel Xeon).", "rev-vdW-DF2 search for a saddle and its ends in our DFT code, with the learned potential PET-MAD choosing the steps (67 atoms): 1,293 s on 16 vCPUs (Intel Xeon).", "rev-vdW-DF2 relaxation of a slab in our DFT code (64 atoms): 33 s on 16 vCPUs (AMD EPYC).", "rev-vdW-DF2 single point on a slab in our DFT code, with a search for lower electronic states, 3 runs (64 to 67 atoms): 61 to 339 s each on 16 vCPUs (AMD EPYC, Intel Xeon).", "r²SCAN+rVV10 single point on a slab in our DFT code, with a search for lower electronic states, 2 runs (64 to 67 atoms): 156 to 210 s each on 16 vCPUs (AMD EPYC).", "optB88-vdW single point on a slab in our DFT code, with a search for lower electronic states, 2 runs (64 to 67 atoms): 51 to 59 s each on 16 vCPUs (AMD EPYC).", "RPBE single point on a slab in our DFT code, with a search for lower electronic states, 2 runs (64 to 67 atoms): 42 to 85 s each on 16 vCPUs (AMD EPYC, Intel Xeon).", "searches for saddles and their ends with a learned potential, and not DFT (67 atoms): 15 s on one shared H100.", "rev-vdW-DF2 force constants of an adsorbate by finite differences in our DFT code (67 atoms): 242 s on 16 vCPUs (AMD EPYC)."]}